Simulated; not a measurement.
{"step": "MoCp(CO)2(NO)* + O* → Mo(CO)2(NO)* + cyclo[CH(O)CHCHCHCH]*", "covered_by": "O*, 18 in the cell, or 10.8 a nm²", "abbreviations": {"Cp": "cyclopentadienyl, C5H5"}, "face": "Mo(321)", "about": "Part of a network of reactions for the thermal atomic layer deposition of Mo on itself. The slab was cut from the crystal at rev-vdW-DF2's lattice (a = 3.149 Å), and is 8.2 Å thick, with its lowest 45% of atoms held. It has narrow (110) terraces, between close-packed steps. In rev-vdW-DF2's tests of this slab with Cl, CO and an adatom, a finer k-mesh than the energies' moved an energy of adsorption by up to 0.02 eV (0.9%), a wider cell (where the site was the same) by 0.010 eV (0.5%), and more held layers by 0.007 eV (0.4%), where the percentages are of those energies' mean size.", "method": "Plane-wave PAW DFT in our DFT code. rev-vdW-DF2 made the structures and vibrations, from starts that learned potentials proposed, and r²SCAN+rVV10, optB88-vdW and RPBE are single points on those structures. optB88-vdW is close kin to rev-vdW-DF2, so their agreement shows little. RPBE has no dispersion, so it binds large fragments too weakly, to the slab and to each other. A star marks what is adsorbed. Energies are electronic, with no zero-point energy unless they say so. PET-MAD ran with D3 dispersion. The slab is Mo99, with its lowest 45 atoms held, in a cell of 1.67 nm² by 25 Å, with a dipole correction. Its k-mesh is 2×2 shifted for structures and 2×2 shifted for energies, which are extrapolated from a Gaussian smearing of 0.2 eV. Each energy had a search for lower electronic states. rev-vdW-DF2's also tested for a magnet, and the other methods have spin only where it found one. In a bond or a structure the slab's atoms are marked (s) and the layer's (l), and z is from the slab's highest atom under the layer alone. Atoms count as bonded within 1.22 times the sum of their covalent radii plus 0.1 Å, and hollows of different stacking aren't told apart. Wavenumbers are with the slab held still, so by the reduced mass the stretch of a bond to one of its atoms is too low, by up to about half where that atom is much the lighter. The layer is held still too, so the stretch of a heavy atom's bond to one of its light atoms can be several times too low. The layer's copies are spectators, and whatever the equation names is added to them. Every structure has that same count, which stay whole on the slab but are arranged anew, and its energy is taken against the layer alone, as its own search arranged it, which needn't be the lowest way. What is added can squeeze the spectators into the rest of a small cell, which can cost more than on a wide face at this coverage. Only a metal atom that is added, bare or in a complex, may bond to spectators, and not if one of its ligands is their like. Any other bond to one counts as another species, and so as another step. Whether such a layer would form, or last at a process's temperature, isn't tested here. Each reactant and product is at its lowest found, in a cell of its own with the whole layer. But MoCp(CO)2(NO)* was sought by landing the free molecule, so a lower form may lie behind a barrier. A path may pass through such a form, and the values still count from the given one.", "the_layer_alone_in_rev-vdW-DF2": {"copies_by_their_bonds": {"O to 3 Mo": 18}}, "search": "The learned potential PET-MAD began 64 scans, tried tops in 80 further arrangements of the spectators, and refined the lowest. DFT tried 1 of its lowest paths, and a lower one may exist. Moves between sites, of the spectators too, are taken to be faster than the step.", "known_errors": ["Against 15 barriers of small molecules on Ru, Rh, Ir and NiAl, derived from measurements (three are those of functionals that match molecular beams, one of them RPBE), the mean absolute error was 0.41 eV (46% of the mean size) in rev-vdW-DF2, 0.50 (55%) in r²SCAN+rVV10, 0.35 (39%) in optB88-vdW and 0.16 (18%) in RPBE. On average rev-vdW-DF2 put the 7 from the gas 0.56 eV (77%) too low, the 5 splittings on the surface 0.29 eV (31%) too low and the 3 recombinations 0.28 eV (22%) too high. In rev-vdW-DF2, 29 differences between them of over 0.2 eV (0.87 on average) were 58% off, and 86% had the right sign. So rev-vdW-DF2 missed our pass mark (0.2 eV and 25%, with differences under 50% off and 85% right in sign). RPBE met it. Trends between faces are barely tested. No measured case had a halogen, a precursor or a large ligand, or was on Mo or a silicide.", "In all 26 whole reactions that were checked against tabulated enthalpies (of metal halides, carbonyls and RuO₄), all four methods put the way from the gaseous precursor to the film too far uphill, by a mean 1.6 to 1.9 eV a molecule (47% to 57% of the mean size). Their spread doesn't show this error, and how it's shared among the steps is unknown.", "That check is of clean faces. Among spectators only two values were checked, water's binding among O on Ru and CO's barrier to burning among O on Rh (with 0.44 of a layer, against the measured 0.5), and the mean absolute error was 0.18 eV (20% of the mean size) in rev-vdW-DF2, 0.33 (37%) in r²SCAN+rVV10, 0.18 (21%) in optB88-vdW and 0.27 (30%) in RPBE. These are too few for a pass.", "A lower arrangement may exist. A fragment that is no step's reactant has seldom had such a start.", "Of 161 random states and tops on covered faces, a search twice as long from another seed found one lower by over 0.1 eV for 29 (18%), by 1.12 eV at most, and only a higher one for 25. It found one for 1 of the 2 that had none.", "In 14 random cases with no spin in the narrower cells, VASP's r²SCAN+rVV10 gave the saddles' heights over their two ends within 0.008 eV of this program's on average (1.0% of their mean size), and 0.04 eV at worst."], "outcome": "On the lowest proposed path DFT couldn't converge this step's saddle, so the barrier is only an estimate, which may be too high or too low. The top is no stationary point: DFT relaxed it with its reacting coordinates held where PET-MAD's path was highest, and with springs on any other bond within the adsorbate that was about to part. ", "in_rev-vdW-DF2": {"apart": {"MoCp(CO)2(NO)*": "Mo to 5 Mo; C to 2 Mo; O to 2 Mo; C to 4 Mo; O to 3 Mo; N to 3 Mo; O to 1 Mo", "O*": "O to 3 Mo"}, "at_the_top": {"bonds_to_the_slab_Å": {"Mo1–Mo(s)": [2.74, 2.85, 2.91, 3.12, 3.13], "C6–Mo(s)": [2.57], "C8–Mo(s)": [2.25], "C12–Mo(s)": [2.09, 2.26, 2.48, 2.56], "O13–Mo(s)": [2.06, 2.26], "C14–Mo(s)": [2.19, 2.23, 2.37, 2.56], "O15–Mo(s)": [2.12, 2.31], "N16–Mo(s)": [2.12, 2.19, 2.56], "O17–Mo(s)": [2.05], "O18–Mo(s)": [2.04, 2.1, 2.11]}, "own_bonds_Å": {"C2–C4": 1.37, "C4–C6": 1.44, "C6–C8": 1.44, "C2–C10": 1.46, "C8–C10": 1.5, "Mo1–C12": 2.0, "C12–O13": 1.42, "Mo1–C14": 1.99, "C14–O15": 1.4, "Mo1–N16": 1.97, "N16–O17": 1.35, "C10–O18": 1.66}, "bader_charge_e": -3.64, "bader_charges_e": {"Mo1": 1.13, "C2": 0.0, "C4": -0.01, "C6": -0.14, "C8": -0.2, "C10": 0.2, "C12": -0.4, "O13": -0.99, "C14": -0.4, "O15": -1.01, "N16": -0.63, "O17": -0.58, "O18": -1.0}, "work_function_eV": {"the_layer_alone": 5.27, "with_it": 5.38}, "wavenumbers_cm-1": "253i 8i 89 125 130 149 160 194 201 206 249 266 329 343 351 355 380 395 402 411 425 450 478 499 505 568 612 644 721 744 773 785 799 812 843 900 929 930 973 992 1028 1047 1092 1141 1243 1258 1326 1358 1484 3060 3081 3110 3121 3144", "to_the_nearest_spectators_Å": ["H9–O(l) 2.48", "C12–O(l) 2.52", "O17–O(l) 2.53"]}}, "notes": ["Some of the clean face's values are from a cell of another width.", "The clean face's top is no saddle."], "doubts": ["Some of these results are doubtful; see the notes after them."], "notes_on_the_results": {"doubts": ["On PET-MAD 11 of 64 starts of MoCp(CO)2(NO)* on the clean face broke up, so it may split as it lands. Its state is only the lowest that stayed whole.", "The top, with the layer, moves an atom of the slab by about 0.84 Å, so it doesn't simply lie on the face as that was cut."]}, "run_times": ["a search for a fragment's layers with the learned potential PET-MAD (139 atoms): 3,742 s on 16 vCPUs (AMD EPYC).", "anneals by molecular dynamics, and relaxations with a learned potential, and not DFT (117 atoms): 138 s on one shared H100.", "relaxations with a learned potential, and not DFT (117 atoms): 1 s on one shared H100.", "rev-vdW-DF2 relaxation of a slab in our DFT code, 5 runs (117 atoms): 170 to 453 s each on 16 vCPUs (AMD EPYC, Intel Xeon).", "rev-vdW-DF2 single point on a slab in our DFT code, with a search for lower electronic states, 3 runs (117 to 135 atoms): 55 to 1,093 s each on 16 vCPUs (AMD EPYC, Intel Xeon).", "a search for a fragment's poses with the learned potential PET-MAD (116 atoms): 891 s on 16 vCPUs (AMD EPYC).", "a search for a step's saddles with the learned potential PET-MAD, 2 runs (117 to 135 atoms): 4,119 to 4,735 s each on 16 vCPUs (Intel Xeon).", "a search for a fragment's poses among spectators with the learned potential PET-MAD (134 atoms): 1,394 s on 16 vCPUs (AMD EPYC).", "rev-vdW-DF2 search for a saddle and its ends in our DFT code, with the learned potential PET-MAD choosing the steps (135 atoms): 2,558 s on 16 vCPUs (Intel Xeon).", "r²SCAN+rVV10 single point on a slab in our DFT code, with a search for lower electronic states, 2 runs (117 to 135 atoms): 299 to 400 s each on 16 vCPUs (AMD EPYC).", "optB88-vdW single point on a slab in our DFT code, with a search for lower electronic states, 2 runs (117 to 135 atoms): 70 to 110 s each on 16 vCPUs (AMD EPYC).", "RPBE single point on a slab in our DFT code, with a search for lower electronic states, 2 runs (117 to 135 atoms): 64 to 73 s each on 16 vCPUs (AMD EPYC).", "rev-vdW-DF2 force constants of an adsorbate by finite differences in our DFT code, 3 runs (135 atoms): 1,468 to 2,673 s each on 16 vCPUs (AMD EPYC, Intel Xeon)."]}